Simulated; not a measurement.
{"formula": "ZrRhSb", "space_group": "F-43m", "property": "point defect", "of": {"defect": "Se on Sb's site"}, "method": {"name": "r²SCAN supercell at one k-point, searched from several starting structures in PBEsol, corrected for its size, and set against HSE06's band edges", "program": "VASP 6.6.1, with our DFT code for the band edges and the permittivity, and pydefect 0.10.1 for the correction"}, "notes": ["Charges from +1 to −1 were calculated, in a supercell of 48 atoms whose images lie 10.9 Å apart. There, at one mean-value k-point, away from Γ, VASP relaxed ten defect structures with PBEsol, and then, with r²SCAN, the best at each charge that the defect held. A relaxation stops, often at its first step in the second functional, once it is predicted to gain under 4 meV more in the first or 8 meV in the second, and that gain is counted. One that runs out of steps may have up to 50 meV left. The size correction (after Kumagai and Oba) uses a static permittivity of 22.", "Only the nearest neighbours are listed, so longer bonds may be left out.", "The remaining notes are on the crystal's structure and ground state.", "The gap in r²SCAN is typically 20 to 30% too narrow, by our tests."], "caution": "Some of these results are doubtful; see the notes after them.", "structure": {"cell": {"a": 6.296}, "sites": [["Zr", "4a", 0, 0, 0], ["Rh", "4c", 0.25, 0.25, 0.25], ["Sb", "4b", 0.5, 0.5, 0.5]], "relaxed_in": "r²SCAN", "starting_structure": "a calculated one from the Materials Project"}, "values": {"host_band_gap_eV": 1.54, "stable_charges": [1, 0], "further_charges_may_be_stable": true, "transition_levels": [{"charges": "+1/0", "above_valence_band_eV": 1.49, "below_conduction_band_eV": 0.05, "kind": "shallow donor"}], "formation_energy_with_fermi_level_at_valence_band_top_eV": {"+1": 0.18, "0": 1.68}, "formation_energy_with_fermi_level_in_mid_gap_eV": 0.95, "growth_for_these_energies": {"favours_the_defect": "most", "chemical_potentials_from_elements_at_0_K_eV": {"Se": -1.74, "Sb": -1.46}, "in_equilibrium_with": ["solid Zr₂Rh₅Sb (structure by analogy)", "solid ZrSe from the Materials Project", "solid Zr₂Se₃ (structure by analogy)"]}}, "ground_state": {"method": "r²SCAN", "program": "our DFT code", "energy_above_hull_meV_per_atom": 0, "magnetic_order": "none"}, "notes_on_the_results": {"notes": ["Aligned by the mean electrostatic potential, HSE06's valence-band top lies 0.20 eV below r²SCAN's, and its conduction-band bottom 0.01 eV above r²SCAN's, whose gap is 1.32 eV with the supercell's settings. These values leave out spin–orbit coupling, which narrows the ground state's gap by 0.05 eV. Unless it is said below, a deep level stays put while those edges move, so its depth changes by that edge's shift.", "The level (+1/0) is shallow: no deeper state of its electron was found by a search that began in PBEsol, and a hydrogen-like model with a calculated band mass of 1.6 free-electron masses binds it by roughly 0.047 eV.", "At a charge of +1, it has 4 Rh at 2.69 Å and 6 Zr at 3.14 Å, where Sb had 4 Rh at 2.73 Å and 6 Zr at 3.15 Å.", "This method can miss carriers that trap themselves on low-spin Co in its oxides, so it may miss one on Rh here, and a shallow level may in truth be deep. At a charge of −1 the extra electrons spread widely from each of the search's usual starting structures that settled in PBEsol, whose conduction band lies too low. So four distorted starting structures were relaxed again at a k-point where that band lies 0.22 eV higher. None gave a settled structure with those electrons localised in the gap. A DX centre isn't ruled out."], "on_the_method": {"known_error": "Twenty donors' levels were 0.15 eV from measured ones on average, but the seven deeper than 0.1 eV were 0.4 off and the worst 1.4; formation energies were 0.5 eV off for Schottky and Frenkel pairs, nearly all in halides, and a like calculation of neutral oxygen vacancies was 0.8 eV off."}}, "run_times": {"this_property": ["Our DFT code, r²SCAN single point (3 atoms, 5×5×5 k-mesh): 5 s on 4 vCPUs (Intel Xeon).", "Our DFT code, HSE06 single point with band energies (3 atoms, 6×6×6 k-mesh, bands at 3 k-points): 20 s on 16 vCPUs (Intel Xeon).", "Our DFT code, r²SCAN single point with band energies (3 atoms, 7×7×7 k-mesh, bands at 4 k-points): 7 s on 4 vCPUs (Intel Xeon).", "Our DFT code, r²SCAN DFPT Γ-point phonons, permittivity and Born charges with their ground state (3 atoms, 6×6×6 k-mesh, further k-points of its own for the field's response): 19 s on 4 vCPUs (AMD EPYC).", "pydefect, finite-size charge corrections, 9 runs: 2 to 3 s each on 4 vCPUs (AMD EPYC), summing to 19 s.", "Its runs, timed or not, include those on the perfect crystal, and any on an element, but not those behind its hull of competing phases."]}}